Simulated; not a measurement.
{"material": "Ni₂Si on AlSb(110)", "family": "semiconductors under one contact", "design": {"semiconductor": "AlSb", "face": "(110)", "contact": "Ni2Si"}, "name": "Ni₂Si on AlSb(110)", "semiconductor": "AlSb", "semiconductor_face": "(110)", "contact": "Ni2Si", "contact_structure": "Co₂Si type", "contact_space_group": "Pnma", "spin": "none, so any magnetic order is left out", "terminating_element": null, "segregated_element": null, "method": "Periodic cells of alternating semiconductor and contact, each with two interfaces and its own orientation of the contact, which takes the strain. The learned potential PET-MAD chose each cell's endings and arrangement. Our DFT code then relaxed all but the semiconductor's middle in r²SCAN (PAW, 480 eV). A barrier joins r²SCAN's Fermi level to the bulk's HSE06 band edges through the electrostatic potential in that middle, with spin–orbit coupling in the valence edge. It and the interface energy are means of the cell's two interfaces. The interface energy is against the bulk semiconductor and the strained contact, whose strain energy is the learned potential's, at the chemical potentials given, which are in the middle of any range that is left free, and against the pure element for any added atoms. That with no reservoir has each cell at the potentials that favour it least, of those that the two crystals allow. A relaxation has settled once its forces are under 0.12 eV/Å and the next step promises under 0.03 eV, or once they are under 0.35 eV/Å and two steps have gained under 0.03 eV.", "check_against_measurements": {"summary": "The calculated electron barriers were compared with 84 published values, for cleanly laid metals and a few silicides on 16 semiconductors, and their difference between two semiconductors under one contact was 0.42 eV off (root mean square), or 0.38 eV without two partly finished cases. Diamond, SiC, GaN and ZnO were then set aside, as their barriers had been 0.6 to 1.2 eV off in separate checks of changing the contact, and on the other eleven it was 0.30 eV off, against 0.58 eV for predicting none, with barriers that were 0.16 eV too low on average, and nearly 0.4 eV on ZnS, ZnTe and CdTe. The difference between two contacts on one III–V crystal was worse than predicting none, and so was that between two nitrides or other such compounds on Si or Ge. On Ge, counting a later comparison, six of the seven contacts that were calculated under 0.35 eV measure 0.49 to 0.60. The ordered alloys, InAs, GaSb, AlSb, AlP, BP, BAs, BeTe, CdSe, the polar faces of CdS, compound contacts on any of these but Si and Ge, hole barriers, interface energies and the effect of changing the face are unchecked.", "properties": {"electron barrier": {"bar": "missed, with an error in a change of 0.42 eV, against a bar of 0.40 and 1.50 for predicting no change, once two partly finished cases are counted", "least_change_taken_as_resolved": "0.45 eV"}}, "failed": {"a barrier's change between two contacts on one III–V crystal": "an error in a change of 0.22 eV, against a bar of 0.40 and 0.17 for predicting no change", "a barrier's change between two nitrides or other such compounds on Si or Ge": "an error in a change of 0.36 eV, against a bar of 0.40 and 0.26 for predicting no change"}}, "notes": ["with one cell, the barrier is that of the arrangement found, and another search could give a different one", "every interface is clean and at 0 K; the search lets the outer 3 to 4 Å of each crystal mix, which for a reactive metal can take up most or all of the contact, as that may be only 11 Å thick", "the search is short and can miss the lowest arrangement, and the barriers have no image lowering or band bending", "the k-mesh is shifted to leave out the zone's centre, so states at a band's very edge aren't sampled; a negative barrier means that the Fermi level lies in the band, and its size is rough", "VASP supplied the band edges' small steps from the k-mesh to the true extrema, and the spin–orbit shift"], "electron_barrier_eV": 0.89, "hole_barrier_eV": 0.68, "hse06_band_gap_eV": 1.57, "interface_energy_J_per_m2": 0.85, "interface_energy_with_no_reservoir_J_per_m2": 1.4, "values_are": "means over the cells", "cells_without_a_result": 0, "barrier_standard_error_eV": 0.14, "barrier_standard_error_is": "from the difference between a cell's two interfaces", "chemical_potentials_against_the_elements_eV": {"Al": -0.27, "Sb": -0.27, "Ni": -0.4, "Si": -0.79}, "cells": [{"contact_face": "(001)", "contact_strains_percent": [2.3, -3.5], "area_angstrom2": 54.0, "formula": "Al28Ni54Sb26Si23", "electron_barrier_eV": 0.89, "hole_barrier_eV": 0.68, "interface_energy_J_per_m2": 0.85, "rough_electron_barriers_at_the_semiconductors_upper_and_lower_faces_from_the_field_in_its_middle_eV": [0.74, 1.03], "k_mesh": [4, 4, 1], "largest_force_eV_per_angstrom": 0.093, "relaxation_settled": true, "thickest_mixed_layer_angstrom": 1.0, "contact_atoms": 77, "contact_atoms_over_3.6_angstrom_from_the_semiconductors": 48, "structure_from_the_learned_potential": {"lattice_angstrom": [[0.0, 6.18, 0.0], [-8.74, 0.0, 0.0], [1.63, -2.254, 43.68]], "species": ["Si", "Si", "Si", "Ni", "Ni", "Ni", "Ni", "Ni", "Ni", "Si", "Al", "Si", "Ni", "Ni", "Ni", "Ni", "Ni", "Ni", "Al", "Al", "Sb", "Sb", "Sb", "Sb", "Al", "Al", "Sb", "Al", "Al", "Sb", "Al", "Al", "Sb", "Sb", "Al", "Al", "Sb", "Sb", "Al", "Al", "Sb", "Sb", "Al", "Al", "Sb", "Sb", "Al", "Al", "Sb", "Sb", "Al", "Al", "Sb", "Sb", "Al", "Al", "Sb", "Sb", "Sb", "Al", "Al", "Sb", "Al", "Al", "Sb", "Sb", "Sb", "Al", "Sb", "Al", "Al", "Ni", "Ni", "Ni", "Ni", "Ni", "Ni", "Si", "Si", "Si", "Ni", "Ni", "Ni", "Ni", "Ni", "Ni", "Si", "Si", "Si", "Ni", "Ni", "Ni", "Ni", "Ni", "Ni", "Si", "Si", "Si", "Ni", "Ni", "Ni", "Ni", "Ni", "Ni", "Si", "Si", "Si", "Ni", "Ni", "Ni", "Ni", "Ni", "Ni", "Si", "Si", "Si", "Ni", "Ni", "Ni", "Ni", "Ni", "Ni", "Si", "Si", "Si", "Ni", "Ni", "Ni", "Ni", "Ni", "Ni"], "cartesian_positions_angstrom": [[-2.352, 5.448, -16.148], [-8.14, 1.171, -16.129], [-5.303, 3.352, -16.142], [-3.955, 1.477, -15.894], [-0.962, 3.542, -15.853], [-6.854, 5.407, -15.798], [-3.487, 3.962, -14.963], [-6.352, 1.733, -14.927], [-0.508, 5.825, -14.913], [-2.09, 1.939, -14.748], [-4.901, 6.02, -14.397], [-8.039, 3.995, -14.202], [-5.812, 3.878, -13.881], [-8.716, 1.826, -13.754], [-2.598, 6.121, -13.692], [-7.183, 6.035, -13.478], [-1.532, 3.827, -13.447], [-4.097, 2.057, -13.446], [-3.784, 4.357, -12.504], [-0.503, 5.732, -12.366], [-6.384, 1.882, -12.256], [-2.074, 1.838, -11.902], [-0.031, 4.709, -9.873], [-4.369, 4.64, -9.868], [-6.588, 3.162, -9.848], [-2.186, 3.162, -9.538], [-6.558, 1.574, -7.686], [-4.394, 6.189, -7.668], [-8.689, 6.165, -7.644], [-2.162, 1.455, -7.552], [-2.185, 3.09, -5.463], [-6.555, 3.09, -5.463], [-4.37, 4.635, -5.463], [0.0, 4.635, -5.463], [0.0, 0.0, -3.278], [-4.37, 0.0, -3.278], [-2.185, 1.545, -3.278], [-6.555, 1.545, -3.278], [-6.555, 3.09, -1.092], [-2.185, 3.09, -1.092], [0.0, 4.635, -1.092], [-4.37, 4.635, -1.092], [-4.37, 0.0, 1.092], [0.0, 0.0, 1.092], [-6.555, 1.545, 1.092], [-2.185, 1.545, 1.092], [-2.185, 3.09, 3.278], [-6.555, 3.09, 3.278], [-4.37, 4.635, 3.278], [0.0, 4.635, 3.278], [0.0, 0.0, 5.463], [-4.37, 0.0, 5.463], [-2.185, 1.545, 5.463], [-6.555, 1.545, 5.463], [-2.188, 3.113, 7.605], [-6.56, 3.084, 7.643], [-8.735, 4.637, 7.663], [-4.38, 4.634, 7.665], [-2.187, 1.53, 9.761], [-4.376, 0.02, 9.823], [-8.742, 6.178, 9.839], [-6.57, 1.537, 9.857], [-2.133, 3.135, 11.85], [-6.619, 3.126, 11.99], [-4.4, 4.623, 12.029], [-0.009, 4.714, 12.071], [-1.844, 1.625, 14.105], [-4.894, 5.854, 14.432], [-6.429, 1.951, 14.456], [-0.279, 5.54, 14.672], [-3.404, 3.782, 14.797], [-4.037, 1.652, 15.672], [-1.252, 3.632, 15.735], [-6.922, 5.923, 15.748], [-2.639, 5.798, 15.868], [-5.527, 3.841, 16.064], [-8.491, 1.687, 16.065], [-7.799, 3.863, 16.57], [-1.902, 1.645, 16.965], [-4.738, 5.816, 16.988], [-0.426, 5.7, 17.144], [-6.145, 1.624, 17.209], [-3.284, 3.67, 17.254], [-6.684, 5.274, 18.092], [-0.789, 3.305, 18.108], [-3.772, 1.299, 18.181], [-7.987, 1.03, 18.374], [-5.12, 3.184, 18.448], [-2.156, 5.174, 18.462], [-7.288, 3.091, 19.141], [-4.336, 5.206, 19.2], [-1.438, 1.064, 19.179], [-5.827, 1.046, 19.704], [-2.887, 3.133, 19.749], [-8.724, 5.192, 19.691], [-0.683, 3.108, 20.407], [-6.529, 5.142, 20.397], [-3.623, 1.055, 20.454], [-8.102, 1.209, 20.727], [-5.19, 3.26, 20.761], [-2.272, 5.342, 20.772], [-7.579, 3.563, 21.66], [-4.69, 5.631, 21.677], [-1.756, 1.529, 21.672], [-6.254, 1.672, 21.991], [-3.348, 3.757, 22.013], [-0.423, 5.824, 21.987], [-1.141, 3.744, 22.686], [-6.977, 5.782, 22.69], [-4.059, 1.67, 22.71], [-8.418, 1.68, 23.262], [-5.523, 3.717, 23.288], [-2.609, 5.801, 23.27], [-7.722, 3.767, 23.957], [-4.8, 5.787, 23.981], [-1.877, 1.699, 23.971], [-6.122, 1.5, 24.297], [-3.226, 3.572, 24.303], [-0.311, 5.652, 24.286], [-0.818, 3.294, 25.207], [-6.65, 5.329, 25.217], [-3.72, 1.18, 25.215], [-7.973, 1.051, 25.535], [-5.055, 3.059, 25.584], [-2.17, 5.181, 25.528], [-7.264, 3.127, 26.231], [-4.375, 5.149, 26.271], [-1.425, 1.084, 26.241], [-5.835, 1.0, 26.806], [-2.901, 3.13, 26.776], [-8.697, 5.213, 26.768]]}, "structure_relaxed_in_r2scan": {"lattice_angstrom": [[0.0, 6.18, 0.0], [-8.74, 0.0, 0.0], [1.654, -2.266, 43.677]], "species": ["Si", "Si", "Si", "Ni", "Ni", "Ni", "Ni", "Ni", "Ni", "Si", "Al", "Si", "Ni", "Ni", "Ni", "Ni", "Ni", "Ni", "Al", "Al", "Sb", "Sb", "Sb", "Sb", "Al", "Al", "Sb", "Al", "Al", "Sb", "Al", "Al", "Sb", "Sb", "Al", "Al", "Sb", "Sb", "Al", "Al", "Sb", "Sb", "Al", "Al", "Sb", "Sb", "Al", "Al", "Sb", "Sb", "Al", "Al", "Sb", "Sb", "Al", "Al", "Sb", "Sb", "Sb", "Al", "Al", "Sb", "Al", "Al", "Sb", "Sb", "Sb", "Al", "Sb", "Al", "Al", "Ni", "Ni", "Ni", "Ni", "Ni", "Ni", "Si", "Si", "Si", "Ni", "Ni", "Ni", "Ni", "Ni", "Ni", "Si", "Si", "Si", "Ni", "Ni", "Ni", "Ni", "Ni", "Ni", "Si", "Si", "Si", "Ni", "Ni", "Ni", "Ni", "Ni", "Ni", "Si", "Si", "Si", "Ni", "Ni", "Ni", "Ni", "Ni", "Ni", "Si", "Si", "Si", "Ni", "Ni", "Ni", "Ni", "Ni", "Ni", "Si", "Si", "Si", "Ni", "Ni", "Ni", "Ni", "Ni", "Ni"], "cartesian_positions_angstrom": [[-2.346, 5.406, -16.151], [-8.124, 1.159, -16.15], [-5.305, 3.346, -16.145], [-3.962, 1.483, -15.879], [-0.96, 3.529, -15.852], [-6.852, 5.409, -15.801], [-3.478, 3.929, -14.979], [-6.367, 1.741, -14.942], [-0.512, 5.847, -14.921], [-2.1, 1.946, -14.727], [-4.921, 6.023, -14.397], [-8.03, 3.998, -14.214], [-5.801, 3.868, -13.883], [-8.69, 1.842, -13.784], [-2.618, 6.104, -13.737], [-7.196, 6.015, -13.462], [-1.522, 3.823, -13.448], [-4.085, 2.04, -13.418], [-3.787, 4.364, -12.531], [-0.53, 5.734, -12.363], [-6.361, 1.864, -12.273], [-2.058, 1.824, -11.884], [-0.037, 4.724, -9.861], [-4.381, 4.65, -9.877], [-6.599, 3.161, -9.862], [-2.194, 3.183, -9.543], [-6.562, 1.578, -7.683], [-4.395, 6.19, -7.678], [-8.701, 6.179, -7.641], [-2.173, 1.473, -7.555], [-2.185, 3.09, -5.463], [-6.555, 3.09, -5.463], [-4.37, 4.635, -5.463], [0.0, 4.635, -5.463], [0.0, 0.0, -3.278], [-4.37, 0.0, -3.278], [-2.185, 1.545, -3.278], [-6.555, 1.545, -3.278], [-6.555, 3.09, -1.092], [-2.185, 3.09, -1.092], [0.0, 4.635, -1.092], [-4.37, 4.635, -1.092], [-4.37, 0.0, 1.092], [0.0, 0.0, 1.092], [-6.555, 1.545, 1.092], [-2.185, 1.545, 1.092], [-2.185, 3.09, 3.278], [-6.555, 3.09, 3.278], [-4.37, 4.635, 3.278], [0.0, 4.635, 3.278], [0.0, 0.0, 5.463], [-4.37, 0.0, 5.463], [-2.185, 1.545, 5.463], [-6.555, 1.545, 5.463], [-2.186, 3.114, 7.611], [-6.558, 3.085, 7.659], [-8.733, 4.643, 7.652], [-4.382, 4.643, 7.658], [-2.185, 1.549, 9.759], [-4.374, 0.043, 9.823], [-8.736, 6.187, 9.841], [-6.568, 1.561, 9.872], [-2.143, 3.158, 11.862], [-6.612, 3.142, 12.034], [-4.396, 4.662, 12.032], [-0.01, 4.731, 12.064], [-1.872, 1.643, 14.063], [-4.904, 5.853, 14.426], [-6.423, 1.944, 14.51], [-0.353, 5.59, 14.667], [-3.396, 3.782, 14.867], [-4.04, 1.633, 15.627], [-1.24, 3.634, 15.711], [-6.949, 5.898, 15.715], [-2.67, 5.779, 16.002], [-5.512, 3.843, 16.093], [-8.468, 1.701, 16.121], [-7.8, 3.868, 16.535], [-1.901, 1.662, 16.934], [-4.8, 5.845, 16.976], [-0.422, 5.694, 17.16], [-6.143, 1.629, 17.213], [-3.258, 3.618, 17.296], [-6.687, 5.232, 18.081], [-0.75, 3.265, 18.098], [-3.741, 1.248, 18.158], [-7.948, 0.979, 18.402], [-5.079, 3.115, 18.481], [-2.112, 5.102, 18.498], [-7.259, 3.052, 19.139], [-4.317, 5.163, 19.161], [-1.416, 1.029, 19.153], [-5.813, 1.008, 19.755], [-2.863, 3.102, 19.814], [-8.704, 5.164, 19.755], [-0.649, 3.053, 20.377], [-6.492, 5.084, 20.367], [-3.588, 1.006, 20.412], [-8.091, 1.188, 20.745], [-5.179, 3.236, 20.778], [-2.264, 5.331, 20.781], [-7.605, 3.591, 21.66], [-4.715, 5.67, 21.662], [-1.773, 1.546, 21.666], [-6.298, 1.728, 22.021], [-3.397, 3.825, 22.04], [-0.466, 5.871, 22.019], [-1.17, 3.77, 22.64], [-7.003, 5.818, 22.649], [-4.077, 1.713, 22.658], [-8.45, 1.713, 23.306], [-5.55, 3.762, 23.318], [-2.631, 5.829, 23.308], [-7.761, 3.816, 23.938], [-4.844, 5.857, 23.948], [-1.928, 1.753, 23.944], [-6.144, 1.54, 24.299], [-3.25, 3.601, 24.303], [-0.33, 5.671, 24.295], [-0.806, 3.271, 25.202], [-6.649, 5.327, 25.2], [-3.715, 1.177, 25.205], [-7.945, 1.011, 25.565], [-5.022, 3.024, 25.606], [-2.134, 5.13, 25.563], [-7.238, 3.114, 26.194], [-4.364, 5.138, 26.199], [-1.414, 1.06, 26.191], [-5.813, 0.985, 26.806], [-2.878, 3.12, 26.794], [-8.681, 5.176, 26.796]]}}], "notes_on_the_results": {"notes": ["the search could add or remove atoms at the chemical potentials given, as if from a reservoir, and the interface energy includes what that gained; had the two crystals been their only source, with pure elements left over, the same cells would give 1.40 J/m², or less if those elements reacted in turn"]}, "run_times": ["structure search with the learned potential PET-MAD (131 atoms): 909 s on 16 vCPUs (AMD EPYC).", "r²SCAN relaxation in our DFT code (131 atoms): 109 s on 16 vCPUs (AMD EPYC).", "r²SCAN single point in our DFT code (131 atoms): 761 s on 16 vCPUs (AMD EPYC)."]}